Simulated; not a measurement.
{"formula": "Zr8C3Sb2N3", "space_group": "P-3m1", "property": "relaxed structure and formation energy", "method": {"name": "r²SCAN", "program": "dft", "known_error": "On compounds other than oxides and halides in our tests, it missed measured formation enthalpies by 0.06 eV per atom and volumes by 1.6% on average. Its competing phases and elements may have used any of our builds. Put on one zero, their energies agreed within 0.13 meV per atom in nine of ten, but about one magnetic run in fifty ended in another state."}, "notes": ["A learned potential took the relaxation's first steps, and DFT finished it. No distortion of lower symmetry was looked for, except any that an order of spins or orbitals brings, so the crystal may be unstable against one.", "The values with spin–orbit coupling rest on a further run, with no atom moved. All the others leave it out.", "The hull is built from a list of measured and predicted phases of these elements, in the same method. Most of those were relaxed by a learned potential and then loosely by DFT, which in a few left the potential's cell as it was.", "In our tests the cohesive energies of 22 transition metals missed by 0.4 eV per atom on average, and a compound carries its elements' errors in proportion.", "The states at the Fermi level are averaged over about 0.1 eV.", "A label such as Zr1 counts that element's sites, in the structure's order.", "Our list of phases has no other structure of this formula, so none was compared."], "structure": {"cell": {"a": 3.359, "c": 24.614}, "sites": [["Zr", "2c", 0, 0, 0.1599], ["Zr", "2c", 0, 0, 0.3461], ["Zr", "2d", "1/3", "2/3", 0.0534], ["Zr", "2d", "1/3", "2/3", 0.4459], ["C", "1a", 0, 0, 0], ["C", "2d", "1/3", "2/3", 0.8879], ["Sb", "2d", "1/3", "2/3", 0.2535], ["N", "1b", 0, 0, 0.5], ["N", "2d", "1/3", "2/3", 0.6039]], "relaxed_in": "r²SCAN", "before_relaxation": {"source": "a calculated one from the Open Quantum Materials Database", "space_group": "P-3m1", "cell": {"a": 3.356, "c": 24.814}, "sites": [["Zr", "2c", 0, 0, 0.1588], ["Zr", "2c", 0, 0, 0.3451], ["Zr", "2d", "1/3", "2/3", 0.0531], ["Zr", "2d", "1/3", "2/3", 0.4458], ["C", "1a", 0, 0, 0], ["C", "2d", "1/3", "2/3", 0.889], ["Sb", "2d", "1/3", "2/3", 0.2521], ["N", "1b", 0, 0, 0.5], ["N", "2d", "1/3", "2/3", 0.6049]]}}, "values": {"formation_energy_eV_per_atom": -1.253, "energy_above_hull_meV_per_atom": 101, "cohesive_energy_eV_per_atom": 6.74, "band_gap_eV": 0.0, "states_at_fermi_level_per_eV_per_atom": 0.41, "unenhanced_sommerfeld_coefficient_mJ_per_K2_per_mol_of_atoms": 0.96, "density_g_per_cm3": 7.26, "volume_Å3_per_atom": 15.03, "magnetic_order": "none", "formation_energy_with_spin_orbit_eV_per_atom": -1.253, "band_gap_with_spin_orbit_eV": 0.0, "states_at_fermi_level_with_spin_orbit_per_eV_per_atom": 0.41, "dimensions_of_bonding": 3, "is_polar": false, "nearest_neighbours_Å": {"Zr–C": 2.27, "Zr–N": 2.29, "Zr–Sb": 2.99}, "neighbours": {"Zr1": "3 C at 2.27 Å, 3 Sb at 3.01 Å and 9 Zr (3 at 3.26 and 6 at 3.36 Å)", "Zr2": "3 N at 2.30 Å, 3 Sb at 2.99 Å and 9 Zr (3 at 3.13 and 6 at 3.36 Å)", "Zr3": "6 C (3 at 2.34 and 3 at 2.42 Å) and 12 Zr (3 at 3.26, 3 at 3.27 and 6 at 3.36 Å) [ZrC₆ octahedron]", "Zr4": "6 N (3 at 2.29 and 3 at 2.35 Å) and 12 Zr (3 at 3.13, 3 at 3.29 and 6 at 3.36 Å) [ZrN₆ octahedron, angles 87 to 94°]", "C1 and C2": "6 Zr at 2.27 to 2.42 Å", "Sb": "6 Zr (3 at 2.99 and 3 at 3.01 Å) and 6 Sb at 3.36 Å [anticuboctahedron]", "N1": "6 Zr at 2.35 Å", "N2": "6 Zr (3 at 2.29 and 3 at 2.30 Å)"}, "lowest_mixture_of_other_formulas": [{"formula": "Zr2CN", "space_group": "I4_1/amd", "share_of_atoms": 0.75, "formation_energy_eV_per_atom": -1.534, "structure_is_from": "our own calculations"}, {"formula": "ZrSb", "space_group": "Cmcm", "share_of_atoms": 0.25, "formation_energy_eV_per_atom": -0.814, "structure_is_from": "the Materials Project"}], "energy_above_that_mixture_meV_per_atom": 101}, "notes_on_the_results": {"notes": ["Through its 0 to 6 C and 0 to 6 N, each Zr shares edges with 3 to 12 Zr, and corners with 6 to 9 Zr (Zr–C/N–Zr 94 to 180°). That count leaves out Sb.", "The formation energy is relative to ω-Zr (lower in r²SCAN than its usual form), graphite, rhombohedral Sb and N₂ molecules.", "No lower state came from starting with parallel spins."]}, "run_times": {"relaxation_and_ground_state": ["The learned potential PET-MAD, first guess at the structure, which DFT may not use (16 atoms): 9 s on 4 vCPUs (AMD EPYC).", "r²SCAN single point, 2 runs (16 atoms): 10 s (225 k-points, light settings) and 30 s (49 k-points, spin-polarised) on 4 vCPUs.", "r²SCAN single point, 3 runs (16 atoms): from 7 s to 17 s (both of those: 225 k-points, spin-polarised, light settings) on 16 vCPUs, summing to 33 s.", "r²SCAN relaxation (16 atoms, 225 k-points, 7 steps): 24 s on 16 vCPUs (AMD EPYC).", "r²SCAN single point with band energies (16 atoms, 225 k-points, bands at 131 k-points): 17 s on 16 vCPUs (Intel Xeon).", "r²SCAN single point with density of states (16 atoms, 144 k-points, 1,152-point k-mesh for the density of states): 15 s on 16 vCPUs (Intel Xeon).", "r²SCAN+SOC single point with density of states (16 atoms, 144 k-points, 1,152-point k-mesh for the density of states): 74 s on 16 vCPUs (Intel Xeon).", "Together these used 47 vCPU-minutes."]}}